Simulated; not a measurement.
{"formula": "C12H8BrClN2O4", "space_group": "P-1", "property": "orbital make-up of the electronic states", "method": {"name": "r²SCAN+rVV10, with Löwdin's projections of the states", "program": "our DFT code", "known_error": "In our tests on 61 crystals, our DFT code and VASP agreed within 0.05 eV on a centre and 1 point on a share nine times in ten, but another choice of orbitals often changes a share by 10 to 60% of itself, and typically moves a centre by 0.1 eV, or by 0.3 for an early metal's d and 0.7 for a metal's p."}, "notes": ["Our DFT code projects the states on free atoms' orbitals, made orthogonal by Löwdin's method, and our own script averages over energy, so counts and shares are approximate.", "A shell's centre is the mean energy of the middle 80% of its filled states, over all its element's atoms, and its marks are the means around their 10% and 90% points. Its count includes its share of the bonds, so a formally empty shell has one too.", "What a shell has below the lowest energy that is counted, as in the 2s bands of N, O and F, is left out, so its count can be short.", "Energies are from the valence-band top, and states are counted down to −12 eV. A shell may have gaps between its marks, so its centre is a mean and needn't be a level. Weight in a distant band can pull a mark far out, and the centre too.", "The shares of the highest filled and the lowest empty state are means over any states that are degenerate with them. Those within 0.3 eV can differ, since a flatter band nearby can outweigh that state.", "The rest of the states lies in shells that aren't named, such as most elements' outer s, or in no orbital, as between the atoms.", "These states are calculated without spin–orbit coupling, which would split Br 4p.", "The remaining notes are on the crystal's structure and ground state.", "In a crystal of molecules, the gap in r²SCAN+rVV10 was typically 35 to 45% narrower than by G₀W₀ in our tests."], "structure": {"cell": {"a": 8.052, "b": 8.915, "c": 9.118, "alpha": 87.79, "beta": 76.64, "gamma": 81.17}, "sites": [["C", "2i", 0.0252, 0.1905, 0.0756], ["C", "2i", 0.0562, 0.7749, 0.042], ["C", "2i", 0.1094, 0.5895, 0.8023], ["C", "2i", 0.1703, 0.64, 0.0355], ["C", "2i", 0.1831, 0.0271, 0.4033], ["C", "2i", 0.1987, 0.5437, 0.9135], ["C", "2i", 0.2808, 0.9535, 0.5145], ["C", "2i", 0.2799, 0.0341, 0.6431], ["C", "2i", 0.3611, 0.9702, 0.7539], ["C", "2i", 0.369, 0.8044, 0.4973], ["C", "2i", 0.443, 0.8214, 0.7337], ["C", "2i", 0.4492, 0.7372, 0.6076], ["H", "2i", 0.033, 0.8507, 0.1369], ["H", "2i", 0.1142, 0.0867, 0.0792], ["H", "2i", 0.098, 0.2201, 0.3247], ["H", "2i", 0.2134, 0.1495, 0.655], ["H", "2i", 0.2356, 0.6086, 0.1257], ["H", "2i", 0.2856, 0.4374, 0.9057], ["H", "2i", 0.3634, 0.0334, 0.8522], ["H", "2i", 0.4817, 0.3772, 0.4054], ["O", "2i", 0.1195, 0.9551, 0.3255], ["O", "2i", 0.1702, 0.1768, 0.4008], ["O", "2i", 0.407, 0.3842, 0.1674], ["O", "2i", 0.4572, 0.1702, 0.0493], ["N", "2i", 0.0016, 0.7177, 0.8053], ["N", "2i", 0.4672, 0.2494, 0.1528], ["Br", "2i", 0.1361, 0.4631, 0.6334], ["Cl", "2i", 0.3939, 0.6995, 0.3365]], "relaxed_in": "r²SCAN+rVV10", "starting_structure": "a measured one from the Crystallography Open Database"}, "values": {"filled_shells": {"C 2p": {"electrons_per_atom": 2.6, "centre_eV": -4.63, "lower_mark_eV": -9.2, "upper_mark_eV": -0.8}, "H 1s": {"electrons_per_atom": 0.6, "centre_eV": -5.67, "lower_mark_eV": -9.9, "upper_mark_eV": -3.0}, "O 2p": {"electrons_per_atom": 4.5, "centre_eV": -3.35, "lower_mark_eV": -8.0, "upper_mark_eV": -0.7}, "N 2p": {"electrons_per_atom": 2.7, "centre_eV": -5.32, "lower_mark_eV": -9.3, "upper_mark_eV": -1.0}, "Br 4p": {"electrons_per_atom": 5.0, "centre_eV": -1.77, "lower_mark_eV": -5.1, "upper_mark_eV": -0.4}, "Cl 3p": {"electrons_per_atom": 5.0, "centre_eV": -2.6, "lower_mark_eV": -5.9, "upper_mark_eV": -0.4}}, "shares_within_0.3_eV_of_the_valence_band_top_percent": {"C 2p": 45, "O 2p": 26, "Br 4p": 14, "Cl 3p": 12, "N 2p": 1, "the rest": 1}, "shares_within_0.3_eV_of_the_conduction_band_bottom_percent": {"O 2p": 42, "C 2p": 33, "N 2p": 22, "the rest": 3}, "shares_of_the_highest_filled_state_percent": {"C 2p": 61, "Br 4p": 28, "Cl 3p": 8, "N 2p": 2, "O 2p": 1, "the rest": 1}, "shares_of_the_lowest_empty_state_percent": {"O 2p": 42, "C 2p": 33, "N 2p": 22, "the rest": 3}}, "ground_state": {"method": "r²SCAN+rVV10", "program": "our DFT code", "energy_above_hull_meV_per_atom": 399, "magnetic_order": "none"}, "run_times": {"this_property": ["Our DFT code, r²SCAN+rVV10 single point with density of states (56 atoms, 36 k-points, 7×7×7 k-mesh for the density of states): 5.6 min on 16 vCPUs (AMD EPYC)."]}}